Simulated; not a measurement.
{"property": "adsorption energy", "adsorbate": "H2O", "adsorbate_name": "water", "adsorbate_formula": "H2O", "surface": "bare Nb(110)", "series": ["Adsorption of the hydrides of C, N, O and F on bare Nb(110), changing the element", "Adsorption of water and the alcohols, ROH, on bare Nb(110), changing the group R", "Adsorption of OHx on bare Nb(110), changing the number of H", "Adsorption of oxidants on bare Nb(110), changing the oxidant", "Adsorption of H2O on the close-packed faces of bare metals, changing the metal"], "definition": "The energy of the slab with one adsorbate, less those of the relaxed clean slab and the free adsorbate, so that a negative one means binding. It has no zero-point, thermal or spin–orbit term.", "method": "Plane-wave PAW DFT, with a dipole correction and Gaussian smearing of 0.2 eV, extrapolated to none. r²SCAN+rVV10 relaxed the slabs at a cutoff of 570 eV with a Γ-centred 3×3 mesh. rev-vdW-DF2, vdW-DF2 and RPBE each relaxed the lowest structure and its references again, with no search of its own (so a looser form may be lower in it) and with the slab scaled to its own lattice, at 510 eV (570 for vdW-DF2). The free adsorbate is in a box, at Γ with 0.01 eV of smearing. The DFT code's cutoffs are the middle of a smooth edge, and its single points have its search for lower electronic states. The slab's runs have no spin.", "slab": "The slab was cut from the bulk crystal, with 4 atomic layers. The lowest 2 are held at the bulk's places. Its cell has 64 Nb, and one adsorbate on one side, which is 0.81 per nm².", "search": "The learned potential PET-MAD with D3 and another learned potential proposed poses from 208 starts and 24 further moves. DFT took a few steps in 10 trials, and went on to relax 3. The search was for the whole molecule, and didn't look for its reactions, whose products may lie much lower. Starts were put in contact, so a barrier may lie between the gas and a structure here.", "known_errors": "Against 16 measured energies of NH₃ and small organic molecules on Cu, Ag, Au and Pt, r²SCAN+rVV10 failed our check. It missed them by 0.22 eV on average (31% of their mean), always binding too strongly, and changes between like cases by 0.22 eV (42%). The other methods' errors in the energies were 11% in rev-vdW-DF2, 34% in vdW-DF2 and 55% in RPBE (4 cases). Against the RPA on its own structures, on Cu, Ru, Mo and TiN, r²SCAN+rVV10 bound molecules more strongly by 0.42 eV on average (44%, in 38 cases), and atoms and radicals by 0.45 eV (12%, in 17). rev-vdW-DF2 did so by 21% and 13%. In 70 random cases, two searches that were at least as thorough as this one differed by over 0.05 eV in five (by up to 1.2 eV, or about 50%), and in a sixth only one of them found a minimum with the molecule whole. So a lower structure is missed in a few per cent or more. In 25 cases, 1.3 to 2 times the area moved the energy by 0.02 eV on average (1%), and 0.19 at most. On ten metallic faces two more held layers moved CO's and O's energies by 0.06 eV on average (2%), and by 0.13 at most.", "adsorption_energy_eV": {"r²SCAN+rVV10": -0.85, "rev-vdW-DF2": -0.69, "vdW-DF2": -0.52, "RPBE": -0.27}, "agreement": "The 4 functionals agree on the sign. They span 0.58 eV, or 68% of r²SCAN+rVV10's value.", "lower_product_from_another_start": {"about": "So in r²SCAN+rVV10 the whole adsorbate is at best metastable. The barrier to this wasn't calculated and may be high, and other products may lie lower.", "binding": "It is split into OH (bonded to the surface's Nb) and H (bonded to the surface's Nb). Within the adsorbate 1 O–H bond opened.", "energy_from_the_same_zero_eV": {"r²SCAN+rVV10": -3.32, "rev-vdW-DF2": -2.91, "vdW-DF2": -2.78, "RPBE": -2.34}}, "log10_of_the_desorption_rate_per_s": {"about": "Only an estimate, which takes the binding energy for the barrier. Its prefactor of 1e15 per second is assumed, and could be off by two or three powers of ten. Each 0.1 eV of error in the energy is about another, and r²SCAN+rVV10 mostly binds too strongly, so the true rate is probably higher, and may lie outside the range. A reaction may come first.", "150 °C": {"r²SCAN+rVV10": 5, "range_over_the_functionals": [5, 12]}, "300 °C": {"r²SCAN+rVV10": 8, "range_over_the_functionals": [8, 13]}}, "in_r²SCAN+rVV10": {"geometry": {"about": "A bond here is a distance within 0.4 Å of the sum of two covalent radii, or 0.3 Å with H.", "binding": "Its O is bonded to 2 Nb of the surface.", "bonds_to_the_surface": {"adsorbate O (which had bonds to 2 H) to surface Nb": {"ang": [2.44, 2.44], "bond_index_ICOBI": [0.17, 0.17]}}, "height_of_its_lowest_O_over_the_outermost_Nb_ang": 2.02, "its_most_changed_bonds_free_and_adsorbed_ang": {"O–H": [[0.96, 0.971], [0.96, 0.971]]}, "angles_free_and_adsorbed_deg": {"at its bonded O": [[104.4], [109.9]]}, "largest_move_in_the_slab_but_for_H_ang": {"Nb": 0.1}, "shortest_distance_to_its_periodic_images_ang": 9.88}, "parts_of_the_energy_eV": {"straining_the_slab": 0.08, "straining_the_adsorbate": 0.04, "joining_the_two_in_those_shapes": -0.97}, "rVV10's_term_within_the_whole_eV": -0.15, "bader_charges_e": {"net_on_the_adsorbate's_atoms": -0.07, "at_its_closest_bonds_before_and_after": {"adsorbate O (which had bonds to 2 H)": [-1.14, -1.3], "surface Nb": [-0.11, 0.07]}}, "dipole_of_the_free_adsorbate_debye": 1.84, "work_function_clean_and_covered_eV": [4.67, 4.08], "d_band_centre_of_the_clean_site_from_the_fermi_level_eV": {"Nb": 0.98}, "vibrations": {"about": "Harmonic and unscaled. The slab is fixed but for atoms bonded to the adsorbate (unless 6.5 or more times as heavy as their partner), so some modes are partly the slab's. The zero-point change is with all of it fixed. The adsorbed list has only modes with over 12% of their kinetic energy on the adsorbate. Modes against the surface are rough, and those under 100 cm⁻¹ aren't listed.", "free_per_cm": [3914, 3808, 1639], "adsorbed_per_cm": [3692, 3569, 1531, 465, 402, 348, 259, 161, 134, 109, 103], "change_of_zero_point_energy_on_adsorption_eV": 0.07}, "other_relaxed_structures": [{"binding": "Its O is bonded to 1 Nb of the surface.", "closest_bonds": ["adsorbate O (which had bonds to 2 H) to surface Nb, 2.30 Å"], "energy_from_the_same_zero_eV": -0.76}], "structure": {"about": "In Å, from the slab's nearest atom, with z along the outward normal.", "cell_ang": [[11.411, 0.0, 0.0], [-3.804, 10.758, 0.0], [0.0, 0.0, 24.0]], "adsorbate": ["O 0.52 -1.37 1.95", "H -0.25 -1.56 2.51", "H 1.29 -1.18 2.51"], "nearest_atoms_of_the_slab": ["Nb 0.00 0.00 0.00", "Nb 1.04 -2.74 0.00", "Nb 2.98 -0.04 -0.12", "Nb -1.94 -2.70 -0.12", "Nb 3.86 -2.72 -0.07", "Nb -2.82 -0.02 -0.07", "Nb 1.95 -1.38 -2.29", "Nb -0.91 -1.36 -2.29", "Nb 1.93 2.66 -0.08", "Nb -0.89 -5.40 -0.08"]}}, "as_the_other_functionals_relaxed_it": {"rev-vdW-DF2": {"lattice_longer_by_percent": 0.0, "bond_from_its_O_to_Nb_ang": 2.45}, "vdW-DF2": {"lattice_longer_by_percent": 2.6, "bond_from_its_O_to_Nb_ang": 2.57}, "RPBE": {"lattice_longer_by_percent": 1.1, "bond_from_its_O_to_Nb_ang": 2.56}}, "orbital_levels_from_the_vacuum_eV": {"about": "An empty level within 1.2 eV of the vacuum is left out.", "r²SCAN+rVV10": {"free_adsorbate": {"highest_filled": -7.59}}}, "runs_below": "They are those on the slab with its adsorbate, and any that ran out of memory. The references' had like inputs, and are left out with their warnings. The first steps were stopped after six on purpose, which the DFT code can call a failure.", "run_times": ["relaxations with a learned potential, and not DFT (67 atoms): 8 s on one shared H100.", "search for poses with the learned potential PET-MAD-S 1.6.0 and D3 (67 atoms): 421 s on 16 vCPUs (AMD EPYC).", "r²SCAN+rVV10 first steps from several poses in the DFT code, 3 runs (67 atoms): 895 to 1,441 s each on 8 vCPUs (AMD EPYC).", "r²SCAN+rVV10 relaxation (67 atoms): 719 s on 8 vCPUs (Intel Xeon).", "r²SCAN+rVV10 forces at displaced structures, for vibrations, in the DFT code (67 atoms): 5,678 s on 8 vCPUs (Intel Xeon).", "run in the DFT code that needed more memory: 492 s on 8 vCPUs (AMD EPYC).", "r²SCAN+rVV10 single point (67 atoms): 442 s on 16 vCPUs (AMD EPYC).", "r²SCAN+rVV10 single point, 2 runs (67 atoms): 334 to 483 s each on 8 vCPUs (AMD EPYC, Intel Xeon).", "rev-vdW-DF2 relaxation, 2 runs (67 atoms): 291 to 347 s each on 8 vCPUs (AMD EPYC).", "rev-vdW-DF2 single point, 2 runs (67 atoms): 132 to 136 s each on 8 vCPUs (AMD EPYC).", "vdW-DF2 relaxation, 2 runs (67 atoms): 338 to 426 s each on 8 vCPUs (AMD EPYC).", "vdW-DF2 single point, 2 runs (67 atoms): 142 to 166 s each on 8 vCPUs (AMD EPYC).", "RPBE relaxation, 2 runs (67 atoms): 202 to 203 s each on 8 vCPUs (AMD EPYC).", "RPBE single point, 2 runs (67 atoms): 135 to 139 s each on 8 vCPUs (AMD EPYC)."]}